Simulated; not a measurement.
{"formula": "Tl2CeNpO6", "space_group": "Fm-3m", "property": "relaxed structure and formation energy", "method": {"name": "r²SCAN+U (U = 1 eV on Ce and 1 eV on Np)", "program": "dft", "known_error": "On 18 oxides and halides of Np and Pu in our tests, each left out of the fit of its elements' energies, it missed measured formation enthalpies by 0.04 eV per atom on average, but, partly against estimated enthalpies, it put some halides 0.05 to 0.27 too low."}, "notes": ["A learned potential took the relaxation's first steps, and DFT finished it. No distortion of lower symmetry was looked for, except any that an order of spins or orbitals brings, so the crystal may be unstable against one.", "The values with spin–orbit coupling rest on a further run, with no atom moved and the spins started along c. All the others leave it out.", "The hull is built from a list of measured and predicted phases of these elements, in the same method. Most of those were relaxed by a learned potential and then loosely by DFT, which in a few left the potential's cell as it was.", "The energies of the metals with a U, and of O₂, F₂ and Cl₂, each have a shift that is fitted to measured formation enthalpies.", "The formation energy is relative to hcp Tl, Ce's fitted energy, Np's fitted energy and O₂'s fitted energy.", "Our list of phases has no other structure of this formula, so none was compared.", "The moments on neptunium are the spins alone, without the orbital moment, which opposes the spin and is usually as large or larger. The real moments on neptunium, and their order, may be quite different, or they may vanish.", "Neptunium has no stable isotope, so this crystal is radioactive.", "Its gap is called direct or indirect in the zone of the magnetic cell, which is twice as large as the crystal's primitive cell and folds its bands.", "The formation energy isn't corrected for spin–orbit coupling.", "In our tests on UO₂, CeO₂ and CeF₃, the gap in r²SCAN+U was about 1 to 3 eV too narrow (against the measured gaps in Chen and Kaltsoyannis, J. Phys. Chem. C 126, 11426, 2022; Lukens et al., Chemical Science, 2023; and Itoh et al., Journal of Luminescence, 2009).", "With spin–orbit coupling a gap in r²SCAN+U is usually too narrow, so it needn't be nearer the real one than the gap without.", "r²SCAN+U can choose the wrong magnetic order, or give one to a crystal that really has none."], "caution": "Some of these results are doubtful; see the notes after them.", "values": {"formation_energy_eV_per_atom": -2.525, "energy_above_hull_meV_per_atom": 59, "band_gap_eV": 1.63, "gap_is_direct": true, "least_direct_gap_eV": 1.63, "density_g_per_cm3": 9.0, "volume_Å3_per_atom": 16.28, "magnetic_order": "antiferromagnetic", "kind_of_order_is_decided_in_this_method": true, "net_moment_μB_per_formula_unit": 0.0, "band_gap_with_spin_orbit_eV": 1.4, "dimensions_of_bonding": 3, "is_polar": false, "nearest_neighbours_Å": {"Np–O": 2.07, "Ce–O": 2.26, "Tl–O": 3.07}, "neighbours": {"Tl": "12 O at 3.07 Å [TlO₁₂ cuboctahedron]", "Ce": "6 O at 2.26 Å [CeO₆ octahedron]", "Np": "6 O at 2.07 Å [NpO₆ octahedron]", "O": "1 Np at 2.07 Å, 1 Ce at 2.26 Å and 4 Tl at 3.07 Å"}, "shortest_distances_of_other_pairs_Å": {"Tl–Ce": 3.75, "Tl–Np": 3.75}, "lowest_mixture_of_other_formulas": [{"formula": "Tl2NpO4", "space_group": "I4/mmm", "share_of_atoms": 0.7, "formation_energy_eV_per_atom": -2.077, "structure_is_by_analogy": true}, {"formula": "CeO2", "space_group": "Fm-3m", "share_of_atoms": 0.3, "formation_energy_eV_per_atom": -3.768, "structure_is_from": "the Materials Project"}], "energy_above_that_mixture_meV_per_atom": 59}, "structure": {"cell": {"a": 8.668}, "sites": [["Tl", "8c", 0.25, 0.25, 0.25], ["Ce", "4a", 0, 0, 0], ["Np", "4b", 0.5, 0.5, 0.5], ["O", "24e", 0.2607, 0, 0]], "relaxed_in": "r²SCAN+U (U = 1 eV on Ce and 1 eV on Np)", "before_relaxation": {"source": "a calculated one from the Alexandria database", "space_group": "Fm-3m", "cell": {"a": 8.735}, "sites": [["Tl", "8c", 0.25, 0.25, 0.25], ["Ce", "4a", 0, 0, 0], ["Np", "4b", 0.5, 0.5, 0.5], ["O", "24e", 0.261, 0, 0]]}}, "notes_on_the_results": {"notes": ["Through its 12 O, Tl shares faces with 6 Tl, 4 Ce and 4 Np, and corners with 12 Tl. Through its 6 O, Ce shares faces with 8 Tl, and corners with 6 Np. Through its 6 O, Np shares faces with 8 Tl, and corners with 6 Ce.", "Occupations of the f shells' natural orbitals, out of 1 for each spin, with U = 1 eV on Ce and 1 eV on Np: Ce, 0.11 × 3, 0.04 × 3, 0.01 in both spins; Np, majority 0.99, 0.36 × 3, 0.13 × 3 and minority 0.26 × 3, 0.12 × 3, 0.01. These 5f orbitals are found without spin–orbit coupling, which would mix them, so the real states are combinations of them.", "The electrons with a U may settle in several states, and this is the lowest that a search found in this cell."]}, "run_times": {"relaxation_and_ground_state": ["The learned potential PET-OMat, first guess at the structure, which DFT may not use (10 atoms): 8 s on 4 vCPUs (Intel Xeon).", "r²SCAN+U single point, 10 runs: from 7 s (10 atoms, 4×4×4 k-mesh, light settings) to 89 s (20 atoms, 25 k-points, spin-polarised, light settings) on 4 vCPUs (Intel Xeon), summing to 6.4 min.", "r²SCAN+U single point (20 atoms, 108 k-points, spin-polarised): 31 s on 16 vCPUs (Intel Xeon).", "r²SCAN+U search for the lowest filling of the orbitals, 2 runs (16 k-points, spin-polarised, light settings): 41 s (10 atoms) and 74 s (20 atoms) on 4 vCPUs (Intel Xeon).", "r²SCAN+U relaxation (10 atoms, 4×4×4 k-mesh, spin-polarised, 4 steps): 40 s on 4 vCPUs (Intel Xeon).", "r²SCAN+U single point with band energies, 2 runs (20 atoms, 108 k-points, spin-polarised): 42 s (bands at 36 k-points) and 45 s (bands at 39 k-points) on 16 vCPUs (Intel Xeon).", "r²SCAN+U single point with band energies (20 atoms, 25 k-points, bands at 7 k-points, spin-polarised): 78 s on 4 vCPUs (Intel Xeon).", "r²SCAN+U+SOC single point with band energies, 2 runs (20 atoms, 25 k-points): 2.0 min (bands at 7 k-points) and 31 min (with a search for the band edges over many further k-points) on 16 vCPUs (Intel Xeon).", "Together these used 10 vCPU-hours."]}}